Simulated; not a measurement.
{"material": "amorphous Ge₃₀Sb₂₁Se₄₉", "family": "selector and phase-change alloys", "design": {"base": "Se", "second": "Sb", "second_percent": 21, "third": "Ge", "third_percent": 30, "fourth": null, "fourth_percent": 0}, "nominal_atomic_percent": {"Ge": 30.0, "Sb": 21.0, "Se": 49.0}, "method": "One cell of this glass, which learned potentials quenched from the melt and DFT then relaxed. One cell's values scatter about the glass's. The melts were cooled under a load, which was chosen to bring six trial glasses near their measured densities. So fast a quench leaves more disorder than a real glass has, and the composition may really crystallise or unmix. The cells were relaxed in r²SCAN+rVV10 at one k-point, without spin, first by VASP and then more tightly by our DFT code, which moved this cell's atoms by up to 1.02 Å. The density, the neighbours, the spectrum and HSE06's levels are our DFT code's, of the cells as it left them. The moduli, the formation energy and any dielectric constant are VASP's, of the cells as VASP had left them. A cell counts as relaxed if no force is over 0.15 eV/Å. A learned potential proposes how the ions follow a strain or a field, and directions in which it slides are pinned. That can leave one cell's modulus a fifth too high. The moduli are Voigt's averages, an upper bound. Neighbours are counted within 0.4 Å of the sum of their covalent radii but not across four-membered rings, and their means are over the atoms. The mean bond length averages each kind of bond's median. The formation energy is from the elements' crystals and molecules, whose runs had their own cutoff and k-meshes, with no correction. The electrons' responses are plain r²SCAN's. The spectrum is our DFT code's, of independent electrons on a 2×2×2 mesh, with the empty bands raised by HSE06's shift. Tauc's line is fitted where α is 100,000 to 400,000 per cm. The index is at 1550 nm, from that spectrum alone. The index leaves out the defects' absorption, below the Tauc gap or under 0.25 eV in r²SCAN. From that cut up to the foot of the range of Tauc's fit, or to 0.2 eV above the cut if that is higher, ε₂ is capped by a curve of Tauc's form, (1 − cut/E)², which is scaled to meet the spectrum there, so that ε₂ falls to zero with no step. That shape is a choice. The cut, and the share of ε₂ that the cap keeps, are the whole glass's. A nearly gapless cell's index can be a fifth from the others'. In plain r²SCAN this cell's gap is 0.60 eV at Γ, but 0.42 eV on the spectrum's mesh, so a gap at Γ overstates its band gap.", "check_against_measurements": {"summary": "Against measurements on chalcogenide films and glasses, this method's mean error, and its root-mean-square error in a change, were: density 3% low and 4% (32 cases, and 1 with no value); Young's modulus 14% low and 20% (32 cases); index 7% high and 11% (18 cases); dielectric constant κ 4% high and 24% (8 cases, and 2 with no value); Tauc gap 22% low and 29% (27 cases). Over amorphous materials of all sorts, they were 1% high and 2% for 50 bond lengths, and 1% high and 13% for 53 coordination numbers. Between like materials the Tauc gap did no better than predicting no change. There were too few cases to judge dielectric constant κ. No formation energy or thermal conductivity was compared. The check didn't have the cap on the spectrum, or our DFT code's relaxation, spectra and levels, so the errors with those are untested.", "properties": {"density": {"bar": "met", "least_change_taken_as_resolved": "10%"}, "Young's modulus": {"bar": "missed, with an error in a change of 20%, against a bar of 13% and 44% for predicting no change", "least_change_taken_as_resolved": "22%"}, "refractive index": {"bar": "missed, with an error in a change of 11%, against a bar of 3.5% and 22% for predicting no change", "least_change_taken_as_resolved": "13%"}, "mean bond length": {"bar": "missed, with an error in a change of 2.7% among films, against a bar of 2% and 22% for predicting no change", "least_change_taken_as_resolved": "4%"}, "mean coordination number": {"bar": "missed, with an error in a change of 13% (15% among films), against a bar of 10% and 69% for predicting no change", "least_change_taken_as_resolved": "17%"}}, "failed": {"Tauc gap, between like materials": "an error in a change of 29%, against a bar of 9% and 24% for predicting no change"}}, "atoms_in_the_cell": {"Ge": 29, "Sb": 20, "Se": 47}, "density_g_per_cm3": 5.129, "youngs_modulus_gpa": null, "mean_coordination": 2.896, "mean_bond_length_angstrom": 2.561, "formation_energy_ev_per_atom": -0.098, "refractive_index": 3.784, "tauc_gap_ev": 0.641, "bulk_modulus_gpa": null, "shear_modulus_gpa": null, "hse06_gap_between_levels_at_gamma_ev": 0.877, "failures": ["It gave no response to a field. As VASP had left it, its gap in r²SCAN is under 0.25 eV, which is too narrow for a finite field."], "structure_from_the_learned_potential": {"cubic_cell_side_angstrom": 13.892, "positions_angstrom": {"Ge": [[7.808, 7.529, 4.818], [10.163, 13.327, 12.324], [8.731, 11.593, 13.388], [13.551, 9.325, 0.327], [6.597, 7.744, 11.93], [9.557, 9.304, 13.008], [12.986, 4.15, 8.179], [11.511, 5.711, 13.2], [5.713, 3.71, 13.334], [13.147, 12.704, 1.624], [4.134, 13.692, 4.324], [2.773, 6.364, 7.409], [1.152, 13.151, 8.831], [4.07, 11.732, 7.427], [9.051, 11.188, 5.093], [11.246, 12.859, 10.082], [8.999, 12.249, 9.173], [5.892, 4.729, 7.124], [11.424, 10.661, 5.803], [7.694, 3.612, 9.565], [11.791, 3.149, 13.647], [2.544, 1.964, 10.35], [3.078, 7.046, 3.261], [0.746, 5.392, 0.788], [0.392, 5.419, 9.967], [4.207, 1.84, 0.551], [7.977, 2.566, 13.559], [8.731, 5.614, 1.774], [0.851, 12.669, 6.359]], "Sb": [[6.151, 12.019, 12.818], [7.895, 10.508, 7.402], [12.412, 4.231, 3.945], [8.073, 9.653, 3.179], [10.151, 6.641, 9.96], [5.262, 10.169, 3.847], [1.231, 3.621, 4.888], [10.076, 11.952, 1.806], [12.524, 10.466, 10.177], [5.531, 10.243, 9.117], [7.101, 2.277, 3.281], [4.299, 5.334, 10.496], [6.511, 12.821, 10.056], [11.235, 7.997, 0.812], [11.529, 0.711, 7.857], [9.782, 4.195, 6.686], [1.66, 12.743, 12.775], [3.028, 10.304, 0.199], [5.358, 6.248, 4.857], [0.604, 8.529, 4.133]], "Se": [[11.113, 0.26, 0.533], [4.636, 2.108, 4.041], [6.725, 0.885, 0.989], [3.414, 13.798, 8.505], [0.491, 2.528, 7.186], [11.095, 3.073, 9.194], [12.183, 9.513, 7.753], [4.964, 6.063, 13.041], [7.635, 8.26, 0.146], [12.919, 11.426, 13.283], [4.756, 8.323, 1.989], [1.686, 7.344, 9.292], [9.447, 9.073, 10.59], [3.724, 0.62, 12.259], [6.788, 5.981, 9.029], [9.373, 5.791, 4.261], [11.837, 8.997, 4.213], [6.447, 4.589, 2.196], [1.067, 6.061, 5.848], [9.296, 5.471, 12.084], [2.825, 4.981, 2.042], [1.2, 11.052, 9.894], [4.88, 9.778, 12.092], [3.613, 4.16, 7.793], [0.257, 0.85, 10.341], [10.816, 2.302, 5.3], [9.057, 0.066, 7.453], [1.777, 4.207, 11.532], [1.519, 8.439, 13.009], [0.877, 10.341, 2.193], [11.939, 5.734, 6.735], [13.43, 3.186, 1.618], [5.509, 3.043, 10.826], [9.721, 3.258, 1.277], [12.652, 6.775, 11.219], [2.22, 10.716, 6.2], [13.415, 6.656, 2.626], [12.583, 12.709, 5.326], [8.771, 8.123, 6.939], [1.821, 0.283, 4.759], [8.795, 1.356, 11.659], [4.542, 12.279, 2.423], [8.958, 13.217, 3.812], [6.893, 2.61, 7.344], [1.215, 0.166, 1.019], [5.643, 12.735, 5.899], [4.437, 7.895, 6.729]]}}, "structure_relaxed_by_dft": {"cubic_cell_side_angstrom": 13.876, "positions_angstrom": {"Ge": [[7.664, 7.469, 5.263], [10.18, 13.217, 12.345], [8.764, 11.439, 13.308], [13.669, 9.366, 0.484], [6.924, 7.376, 11.816], [9.705, 9.176, 13.024], [12.804, 4.118, 8.345], [12.283, 5.522, 13.643], [5.702, 3.743, 13.44], [13.174, 12.719, 1.618], [4.003, 0.301, 3.801], [2.511, 6.445, 7.384], [1.269, 13.15, 8.823], [4.191, 12.031, 7.051], [9.114, 11.093, 5.087], [11.271, 12.74, 10.141], [9.032, 12.227, 9.109], [5.482, 4.545, 7.003], [11.503, 10.746, 5.873], [7.452, 3.48, 9.348], [11.843, 2.669, 13.79], [2.61, 1.962, 10.478], [2.988, 6.827, 3.237], [0.798, 6.067, 0.591], [0.324, 5.413, 10.005], [4.223, 1.881, 0.73], [7.91, 2.431, 13.484], [8.968, 5.851, 0.808], [0.877, 12.879, 6.328]], "Sb": [[6.277, 12.204, 12.613], [7.984, 10.436, 7.423], [12.003, 4.146, 3.884], [8.268, 9.364, 3.245], [10.099, 6.373, 10.184], [5.437, 10.038, 3.689], [0.859, 3.893, 4.937], [9.941, 11.458, 1.858], [12.676, 10.417, 10.175], [5.455, 10.436, 8.83], [7.147, 2.803, 3.228], [4.189, 5.42, 10.425], [6.561, 12.926, 9.833], [11.436, 7.946, 0.956], [11.627, 0.7, 8.122], [9.491, 4.053, 6.812], [1.973, 12.683, 12.883], [3.417, 10.364, 0.364], [5.136, 5.962, 4.732], [0.776, 8.556, 4.199]], "Se": [[11.173, 0.187, 0.464], [4.719, 2.886, 4.027], [6.637, 0.987, 1.212], [3.512, 0.023, 8.464], [0.283, 2.608, 7.128], [11.207, 2.922, 9.635], [12.351, 9.55, 7.736], [4.986, 6.074, 12.91], [7.656, 8.205, 0.161], [13.149, 11.403, 13.267], [4.791, 8.043, 2.083], [1.548, 7.384, 9.371], [9.532, 8.87, 10.627], [3.901, 0.675, 12.397], [6.642, 5.844, 8.736], [8.762, 5.362, 4.649], [11.959, 9.123, 4.268], [6.689, 4.964, 1.7], [0.545, 6.236, 6.106], [8.648, 5.319, 12.12], [2.684, 5.013, 1.597], [1.332, 11.018, 9.866], [4.952, 10.066, 12.013], [3.214, 4.198, 7.827], [0.342, 0.781, 10.4], [10.694, 2.316, 5.303], [9.2, 0.082, 7.42], [1.787, 4.27, 11.587], [1.451, 8.073, 13.192], [1.047, 10.384, 2.29], [11.545, 5.713, 7.083], [13.116, 2.689, 2.049], [5.338, 3.126, 10.811], [9.682, 3.209, 1.063], [12.546, 6.653, 11.378], [2.252, 10.934, 6.088], [13.52, 6.726, 2.664], [12.555, 12.851, 5.391], [9.095, 8.136, 7.169], [1.768, 0.684, 4.903], [8.729, 1.18, 11.593], [5.056, 11.824, 1.803], [9.022, 13.063, 3.716], [6.472, 2.435, 7.257], [1.284, 0.2, 1.041], [5.584, 13.022, 5.428], [4.189, 7.828, 6.484]]}}, "structure_as_vasp_had_left_it": {"cubic_cell_side_angstrom": 13.858, "positions_angstrom": {"Ge": [[7.766, 7.513, 4.909], [10.134, 13.328, 12.236], [8.714, 11.585, 13.3], [13.538, 9.384, 0.355], [6.395, 7.816, 11.83], [9.474, 9.283, 12.868], [13.021, 4.159, 8.187], [11.641, 5.728, 13.145], [5.673, 3.742, 13.409], [13.036, 12.864, 1.591], [4.135, 13.632, 4.335], [2.821, 6.381, 7.387], [1.142, 13.057, 8.85], [4.062, 11.63, 7.429], [9.068, 11.073, 4.999], [11.205, 12.789, 9.993], [8.95, 12.175, 9.021], [6.074, 4.88, 7.059], [11.385, 10.559, 5.842], [7.609, 3.502, 9.569], [11.745, 2.958, 13.617], [2.586, 1.937, 10.355], [3.047, 6.971, 3.232], [0.605, 5.296, 0.776], [0.353, 5.484, 9.966], [4.181, 1.836, 0.632], [7.941, 2.584, 13.509], [8.789, 5.683, 1.795], [0.806, 12.63, 6.362]], "Sb": [[6.152, 12.203, 12.767], [7.755, 10.525, 7.257], [12.365, 4.257, 3.975], [8.186, 9.506, 2.994], [9.73, 6.522, 9.87], [5.374, 10.11, 3.74], [1.285, 3.627, 4.888], [9.965, 11.609, 1.817], [12.455, 10.388, 10.182], [5.533, 10.15, 9.148], [7.051, 2.419, 3.31], [4.179, 5.406, 10.553], [6.481, 12.786, 9.939], [11.21, 8.106, 0.73], [11.595, 0.645, 7.786], [9.78, 4.06, 6.754], [1.715, 12.687, 12.766], [3.069, 10.292, 0.347], [5.243, 6.138, 4.665], [0.722, 8.443, 4.123]], "Se": [[11.168, 0.397, 0.358], [4.625, 2.179, 4.107], [6.696, 0.931, 1.056], [3.421, 13.713, 8.488], [0.567, 2.541, 7.197], [11.13, 3.041, 9.183], [12.203, 9.423, 7.774], [4.866, 6.072, 13.072], [7.563, 8.2, 0.062], [12.946, 11.513, 13.253], [4.641, 8.298, 1.894], [1.69, 7.356, 9.263], [9.246, 9.044, 10.486], [3.802, 0.643, 12.299], [7.044, 6.017, 9.295], [9.174, 5.595, 4.362], [11.872, 8.912, 4.265], [6.447, 4.693, 2.04], [1.018, 6.058, 5.905], [9.315, 5.419, 12.151], [2.709, 4.9, 2.039], [1.169, 10.951, 9.953], [4.765, 10.041, 12.067], [3.756, 4.237, 7.791], [0.28, 0.805, 10.406], [10.868, 2.259, 5.22], [9.101, 0.12, 7.382], [1.846, 4.237, 11.506], [1.526, 8.41, 13.075], [0.835, 10.376, 2.253], [11.898, 5.69, 6.728], [13.308, 3.048, 1.706], [5.404, 3.114, 10.845], [9.688, 3.265, 1.247], [12.635, 6.846, 11.159], [2.172, 10.639, 6.231], [13.336, 6.667, 2.539], [12.494, 12.668, 5.373], [8.887, 8.182, 6.985], [1.711, 0.264, 4.743], [8.751, 1.382, 11.579], [4.64, 12.174, 2.315], [9.09, 13.148, 3.743], [6.806, 2.613, 7.339], [1.237, 0.273, 0.952], [5.735, 12.525, 5.916], [4.464, 7.859, 6.595]]}}, "notes_on_the_results": {"why_null": "Values of youngs_modulus_gpa, bulk_modulus_gpa and shear_modulus_gpa that aren't known to be sound are left out."}, "run_times": ["melt and quench on a learned NEP in LAMMPS, and an anneal on PET-MAD-S 1.6, 6 runs (96 to 104 atoms): 1,001 to 1,107 s each on 4 vCPUs (AMD EPYC).", "r²SCAN+rVV10 relaxation in our DFT code, 6 runs (96 to 104 atoms): 104 to 577 s each on 8 vCPUs (AMD EPYC, Intel Xeon).", "r²SCAN optical spectrum and HSE06 levels in our DFT code, 6 runs (96 to 104 atoms): 109 to 180 s each on 16 vCPUs (AMD EPYC, Intel Xeon)."]}